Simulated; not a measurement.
{"title": "On YF₃(010), one Y atom takes 3 hfac in exchange for the surface's halide", "sort": "ligand exchange", "process": "A model of a step in thermal atomic layer etching. Materials and reagents are varied systematically, so this pair needn't be a known or workable etch.", "surface": "YF₃(010). The reacting atom is one of the top Y atoms, chosen for its low coordination. It starts with 8 F as neighbours, of which no F is terminal.", "notation": "Each energy is that of its equation's right side less the left, so it's negative where energy is released. What isn't in square brackets is a gas. hfac is hexafluoroacetylacetonate.", "series": [{"series": "On fluorides and fluorinated surfaces, a metal atom takes 3 hfac in exchange for the surface's halide", "what_changes": "the surface", "here": "YF₃(010)"}, {"series": "On YF₃(010), one Y atom takes 3 of an anionic ligand in exchange for the surface's halide", "what_changes": "the ligand", "here": "hfac"}, {"series": "On YF₃(010), one Y atom takes one hfac after another", "what_changes": "their number", "here": 3}, {"series": "On fluorides and fluorinated surfaces, a metal atom takes as many hfac as its valence", "what_changes": "the surface", "here": "YF₃(010)"}], "method": {"slab": "The slab was cut from the crystal, at r²SCAN+rVV10's lattice, as a stoichiometric and nonpolar one whose ending the learned potential PET-MAD chose. Both its sides were relaxed in r²SCAN+rVV10 before its lowest atoms were held. For this record DFT relaxed all but the 36 held atoms of the slab's 144 (Y₃₆F₁₀₈), in a periodic cell of 13.02 by 13.46 Å at 71° (1.66 nm²) that is 30 Å high.", "dft": "Plane-wave PAW DFT in our DFT code, with a cutoff of 570 eV (around which the plane waves fade out), the Γ point alone, Gaussian smearing of 0.02 eV and a dipole correction. Each gas is one molecule in a box, at the same cutoff. Structures were converged on r²SCAN+rVV10's own forces, to 0.03 eV/Å unless a doubt says otherwise, by our optimiser, in which a learned potential only chooses the next point. Each energy is then a single point with a search for lower electronic states, magnetic ones included. The values in HSE06-D3(BJ), rev-vdW-DF2, RPBE and ωB97M-V are such single points on r²SCAN+rVV10's structures, and not those methods' own minima or saddles. RPBE has no dispersion term, so can put a state that dispersion binds, as it does a large adsorbed molecule, far too high.", "search": "Each changed surface was searched with the potential PET-MAD-S 1.6, learned from r²SCAN without spin, with D3(BJ) added, in 480 to 528 relaxations from random starts, short hot dynamics, ligands placed anew and hops of anions. Only forms in which every ligand is whole and bonded to the reacting atom, and no other metal atom has moved by over 1.6 Å, were counted. Those counts include a deeper search, from new starts and with more moves of anions, for the surface with 2 hfac on its Y atom and 2 F fewer, the surface with 3 hfac on its Y atom and 3 F fewer and the surface without its Y atom and 3 F. The vacancy was also searched without the limit on moves, which gained 0.1 eV at most. More starts were then made from these states' forms and their relatives' (with other ligands, or more or fewer, on this slab or a like one), and most were first relaxed and ranked with a second learned potential. Such a start led DFT to the given form of [the surface with 3 hfac on its Y atom and 3 F fewer]. This record's counts and times leave out that ranking, and the starts that weren't kept. Molecules' shapes and spins were searched with the learned potential OrbMol-v2. DFT relaxed the lowest one or few of each, and its own lowest is given. A lower form may exist.", "crystal": "The bulk crystal is YF₃ in the space group Pnma, relaxed in r²SCAN+rVV10, with a 4×3×5 mesh of k-points."}, "known_errors": ["This sort missed our check against the temperatures at which chlorosilanes and TiCl₄ begin to etch fluoride powders, which tests only an order. Over 17 cases, the energy of an atom's whole removal from one flat face in r²SCAN+rVV10 put 28 of 38 like pairs (74%) in the measured order, where the mark was 75% and chance gives 50%. Those cases rest on seven slabs, and no other ligand or sort of surface was tested.", "A search with twice the effort and another seed led DFT to a form of one of the changed surfaces over 0.1 eV lower in 11 of 46 repeated cases (by up to 1.33 eV). Those repeats were made without any deeper search. On halides, slabs with 1.5 to 2.1 times the atoms changed 12 cases' energies by 0.076 eV on average (2.1% of their mean size), and by at most 0.22. VASP, on the same structures and where it found the same total moments, changed 26 cases' energies by 0.035 eV on average (1.3% of their mean size), and by at most 0.18. A finer k-mesh changed 24 cases' energies by 0.007 eV on average (0.2% of their mean size), and by at most 0.08.", "With two or more ligands on the atom, one search alone can miss a far lower form. ", "Molecules and crystals passed our check of the changes between like cases, against measured or tabulated enthalpies, which include the vibrations that these energies lack. r²SCAN+rVV10's mean errors, with their shares of the enthalpies' mean size, were 0.17 eV (5%) for 19 sublimations of halides, 0.10 eV (9%) for 13 gaseous dimers and adducts, 0.31 eV (33%) for 9 gas reactions that each exchange two to four F for Cl (half of it from InF₃ alone) and 0.33 eV (35%) for 4 reactions that form gaseous acetylacetonates. In the first two groups its values mostly lie above the enthalpies. On r²SCAN+rVV10's structures the four shares were 4, 8, 50 and 52% in HSE06-D3(BJ); 11, 10, 39 and 46% in rev-vdW-DF2; 43, 42, 41 and 53% in RPBE; 4, 5, 35 and 24% in ωB97M-V.", "Energies are electronic ones, extrapolated to no smearing, with no zero-point, thermal or entropy terms and no spin–orbit coupling. They hold for this slab and coverage, and the slab's size wasn't varied for this case.", "These are differences between minima. No barrier was calculated, nor any decomposition of the ligands, and each gas is the one written molecule, though some would condense or form larger ones."], "doubts": ["Some of these results are doubtful; see the notes after them."], "values": [{"quantity": "energy to take up the last ligand from its acid", "definition": "[the surface with 2 hfac on its Y atom and 2 F fewer] + Hhfac → [the surface with 3 hfac on its Y atom and 3 F fewer] + HF", "eV": {"r²SCAN+rVV10": 0.78, "HSE06-D3(BJ)": 1.1, "rev-vdW-DF2": 1.11, "ωB97M-V": 0.77}}, {"quantity": "energy for the atom to leave with its ligands", "definition": "[the surface with 3 hfac on its Y atom and 3 F fewer] → [the surface without its Y atom and 3 F] + Y(hfac)₃", "eV": {"r²SCAN+rVV10": 4.47, "HSE06-D3(BJ)": 3.25, "rev-vdW-DF2": 2.97, "ωB97M-V": 4.54}}, {"quantity": "energy for the atom to leave as its plain halide", "definition": "[the starting surface] → [the surface without its Y atom and 3 F] + YF₃", "eV": {"r²SCAN+rVV10": 6.57, "HSE06-D3(BJ)": 5.97, "rev-vdW-DF2": 5.6, "RPBE": 3.51, "ωB97M-V": 6.66}, "agreement": "The 4 methods with dispersion agree on the sign, and span 1.06 eV, or 16% of r²SCAN+rVV10's value. RPBE, without dispersion, has the same sign as r²SCAN+rVV10."}, {"quantity": "energy of the whole removal from this site", "definition": "[the starting surface] + 3 Hhfac → [the surface without its Y atom and 3 F] + Y(hfac)₃ + 3 HF", "eV": {"r²SCAN+rVV10": 4.73, "HSE06-D3(BJ)": 4.1, "rev-vdW-DF2": 4.04, "RPBE": 2.49, "ωB97M-V": 4.65}, "agreement": "The 4 methods with dispersion agree on the sign, and span 0.69 eV, or 15% of r²SCAN+rVV10's value. RPBE, without dispersion, has the same sign as r²SCAN+rVV10."}, {"quantity": "energy of the whole removal from the bulk crystal", "definition": "[one Y atom's share of the bulk crystal] + 3 Hhfac → Y(hfac)₃ + 3 HF", "eV": {"r²SCAN+rVV10": 2.98, "HSE06-D3(BJ)": 2.62, "rev-vdW-DF2": 2.56, "RPBE": 1.6, "ωB97M-V": 2.82}, "agreement": "The 4 methods with dispersion agree on the sign, and span 0.42 eV, or 14% of r²SCAN+rVV10's value. RPBE, without dispersion, has the same sign as r²SCAN+rVV10."}], "notes": ["In the search for the surface with 2 hfac on its Y atom and 2 F fewer, the learned potential met a form 0.11 eV below its own lowest, in which a ligand was no longer bonded to the reacting atom, and which DFT didn't calculate. That form was passed over, so the state may be metastable.", "In the search for the surface with 3 hfac on its Y atom and 3 F fewer, the learned potential met a form 0.91 eV below the given one, in which a ligand was no longer bonded to the reacting atom, and which DFT didn't calculate (DFT met a form 0.11 eV lower in which a ligand was no longer bonded to the reacting atom). That form was passed over, so the state may be metastable.", "With 3 hfac, a ligand is mainly bonded to a neighbouring Y atom."], "states": {"about": "All of these are r²SCAN+rVV10's, unless a key names another method. An atom's number is its place in the cell, and a bonded neighbour is any atom within about 1.3 times the sum of the covalent radii. A slab's gap and edges are those of the whole thin slab at its k-points, surface states and underside included, so they aren't the material's own. Where a molecule has no bound empty level, its LUMO is a state of its box. The dipole is the whole cell's, and is positive where its positive end is on top. Numbers differ from state to state. Positions are those of the reacting atom, its ligands and their bonded neighbours, or of the atoms around a vacancy, with the vacuum along +z.", "each": [{"state": "the starting surface", "formula": "Y₃₆F₁₀₈", "bonded_neighbours_Å": {"Y27": "8 F at 2.22 to 2.46"}, "bonds_that_tie_it_to_the_surface_Å": {"Y27": [2.22, 2.22, 2.26, 2.27, 2.28, 2.32, 2.39, 2.46]}, "bader_charges_e": {"Y27": 2.43}, "gap_eV": {"r²SCAN+rVV10": 7.86, "HSE06-D3(BJ)": 9.2}, "band_edges_from_the_vacuum_eV": {"r²SCAN+rVV10": {"highest_filled": -9.48, "lowest_empty": -1.62}, "HSE06-D3(BJ)": {"highest_filled": -10.58, "lowest_empty": -1.39}}, "dipole_e_Å": 0.01, "positions_Å": "Y27 10.50 5.57 14.11; F57 12.57 6.51 14.15; F61 10.30 7.43 12.80; F67 8.23 6.51 14.16; F95 11.31 3.32 14.16; F101 11.38 5.33 11.98; F102 9.23 4.24 12.80; F124 10.25 7.39 15.37; F128 9.29 4.20 15.37"}, {"state": "the surface with 2 hfac on its Y atom and 2 F fewer", "formula": "Y₃₆C₁₀H₂O₄F₁₁₈", "other_starts_relaxed_by_dft_lie_higher_by_eV": [0.0, 0.24, 0.34], "bonded_neighbours_Å": {"Y27": "F60 2.26, F57 2.26, F126 2.28, F100 2.33, F94 2.33, F66 2.54, O155 2.32, O143 2.44, O169 2.57"}, "bonds_that_tie_it_to_the_surface_Å": {"Y27": [2.26, 2.26, 2.28, 2.33, 2.33, 2.54]}, "ligands'_bonds_to_metal_atoms_Å": ["hfac: O143–Y27 2.44, O143–Y28 2.43, F147–Y28 2.62, O155–Y27 2.32", "hfac: O157–Y8 2.28, O169–Y11 2.33, O169–Y27 2.57"], "rise_from_its_starting_place_Å": 0.1, "bader_charges_e": {"Y27": 2.42, "O143": -1.27, "O155": -1.2, "O157": -1.21, "O169": -1.27, "sum over the ligands": -1.59}, "gap_eV": {"r²SCAN+rVV10": 3.29, "HSE06-D3(BJ)": 4.21}, "dipole_e_Å": 0.27}, {"state": "the surface with 3 hfac on its Y atom and 3 F fewer", "formula": "Y₃₆C₁₅H₃O₆F₁₂₃", "other_starts_relaxed_by_dft_lie_higher_by_eV": [0.61, 1.11, 1.2], "bonded_neighbours_Å": {"Y27": "F61 2.25, F57 2.25, F102 2.26, F95 2.29, F67 2.40, F101 2.40, O170 2.43, O142 2.69"}, "bonds_that_tie_it_to_the_surface_Å": {"Y27": [2.25, 2.25, 2.26, 2.29, 2.4, 2.4]}, "ligands'_bonds_to_metal_atoms_Å": ["hfac: O142–Y11 2.39, O142–Y27 2.69, F145–Y8 2.56, O154–Y11 2.34", "hfac: O156–Y28 2.33, O168–Y27 2.87, O168–Y28 2.37", "hfac: O170–Y27 2.43, F179–Y35 2.63, O182–Y25 2.46, O182–Y35 2.44"], "rise_from_its_starting_place_Å": 0.23, "bader_charges_e": {"Y27": 2.44, "O142": -1.26, "O154": -1.19, "O156": -1.21, "O168": -1.26, "O170": -1.22, "O182": -1.28, "sum over the ligands": -2.44}, "gap_eV": {"r²SCAN+rVV10": 2.73, "HSE06-D3(BJ)": 3.58}, "band_edges_from_the_vacuum_eV": {"r²SCAN+rVV10": {"highest_filled": -6.98, "lowest_empty": -4.24}, "HSE06-D3(BJ)": {"highest_filled": -7.46, "lowest_empty": -3.88}}, "dipole_e_Å": 0.24, "positions_Å": "Y8 13.41 8.75 14.13; Y11 8.90 8.82 14.21; Y25 13.27 2.32 14.09; Y27 10.56 5.58 14.34; Y28 9.00 2.24 14.21; Y31 6.17 5.56 14.12; Y35 14.96 5.57 14.04; F57 12.61 6.51 14.25; F61 10.32 7.42 13.08; F67 8.33 6.47 14.39; F95 11.23 3.39 14.37; F101 11.35 5.35 12.08; F102 9.23 4.24 13.08; O142 10.39 7.83 15.79; C143 10.55 8.35 16.95; C144 11.98 8.39 17.51; F145 12.87 8.07 16.53; F146 12.30 9.59 17.98; F147 12.18 7.50 18.49; C148 9.60 8.92 17.77; C149 8.25 9.01 17.39; C150 7.20 9.42 18.44; F151 6.49 10.46 17.99; F152 7.75 9.76 19.61; F153 6.36 8.39 18.65; O154 7.79 8.78 16.27; H155 9.91 9.28 18.75; O156 8.28 1.18 16.15; C157 7.60 1.54 17.12; C158 6.94 0.41 17.94; F159 6.83 -0.71 17.21; F160 7.70 0.12 19.01; F161 5.72 0.75 18.37; C162 7.41 2.86 17.54; C163 8.04 3.91 16.89; C164 7.66 5.29 17.44; F165 7.43 5.32 18.75; F166 8.56 6.21 17.13; F167 6.50 5.65 16.82; O168 8.79 3.91 15.87; H169 6.79 3.07 18.39; O170 11.15 5.17 16.66; C171 11.70 4.80 17.70; C172 10.84 4.80 19.00; F173 9.97 3.78 18.92; F174 10.14 5.92 19.15; F175 11.57 4.62 20.11; C176 13.04 4.39 17.89; C177 13.93 4.25 16.86; C178 15.42 4.22 17.20; F179 15.99 5.20 16.43; F180 15.70 4.50 18.47; F181 15.99 3.05 16.90; O182 13.67 4.21 15.61; H183 13.41 4.31 18.90"}, {"state": "Hhfac", "formula": "C₅H₂O₂F₆", "bonded_neighbours_Å": {"H1": "O14 1.01"}, "bader_charges_e": {"H1": 0.65, "O14": -1.16}}, {"state": "HF", "formula": "HF", "bonded_neighbours_Å": {"H1": "F2 0.92"}, "bader_charges_e": {"H1": 0.72, "F2": -0.72}}, {"state": "the surface without its Y atom and 3 F", "formula": "Y₃₅F₁₀₅", "other_starts_relaxed_by_dft_lie_higher_by_eV": [0.08, 0.15], "bonded_neighbours_Å": {"F100": "Y27 2.15, Y29 2.22", "F60": "Y11 2.14, Y12 2.28", "F99": "Y12 2.16, Y26 2.18", "F124": "Y11 2.20, Y30 2.24", "F93": "Y25 2.17, Y27 2.21", "Y27": "F100 2.15, F96 2.20, F93 2.21, F103 2.22, F107 2.28, F125 2.28, F102 2.41", "Y11": "F60 2.14, F124 2.20, F70 2.23, F121 2.24, F64 2.25, F66 2.28, F57 2.48", "F56": "Y8 2.17, Y34 2.24"}, "gap_eV": {"r²SCAN+rVV10": 7.24, "HSE06-D3(BJ)": 8.47}, "dipole_e_Å": 0.33, "positions_Å": "Y11 9.01 8.77 13.99; Y27 9.16 2.35 14.03; F56 13.67 7.05 15.16; F60 10.40 7.58 12.88; F93 11.24 2.96 14.44; F99 11.41 5.34 11.85; F100 9.31 4.11 12.81; F124 8.19 6.81 14.54"}, {"state": "Y(hfac)₃", "formula": "YC₁₅H₃O₆F₁₈", "bonded_neighbours_Å": {"Y1": "O28 2.25, O42 2.25, O30 2.25, O2 2.25, O14 2.25, O16 2.25"}, "bader_charges_e": {"Y1": 2.35, "O2": -1.24, "O14": -1.24, "O16": -1.24, "O28": -1.24, "O30": -1.24, "O42": -1.24}, "homo_lumo_gap_eV": {"r²SCAN+rVV10": 3.3, "HSE06-D3(BJ)": 4.12}, "positions_Å": "Y1 10.04 10.18 11.54; O2 8.69 10.52 9.77; C3 8.68 10.13 8.57; C4 7.49 10.67 7.76; F5 7.51 10.25 6.49; F6 7.51 12.00 7.75; F7 6.34 10.27 8.31; C8 9.61 9.29 7.96; C9 10.69 8.77 8.67; C10 11.69 7.85 7.95; F11 12.91 8.38 8.01; F12 11.38 7.66 6.66; F13 11.72 6.66 8.55; O14 10.96 8.98 9.88; H15 9.48 9.03 6.92; O16 8.57 11.07 13.00; C17 7.75 10.60 13.82; C18 6.98 11.67 14.61; F19 7.84 12.45 15.27; F20 6.28 12.44 13.77; F21 6.12 11.14 15.50; C22 7.48 9.25 14.06; C23 8.15 8.25 13.36; C24 7.82 6.78 13.66; F25 8.91 6.14 14.09; F26 7.40 6.18 12.54; F27 6.87 6.64 14.58; O28 9.04 8.41 12.49; H29 6.74 8.98 14.80; O30 11.85 10.02 12.85; C31 12.83 10.77 13.11; C32 13.83 10.17 14.12; F33 13.20 9.90 15.27; F34 14.85 10.98 14.38; F35 14.32 9.02 13.64; C36 13.08 12.04 12.60; C37 12.20 12.62 11.69; C38 12.51 14.02 11.13; F39 13.64 14.53 11.63; F40 11.51 14.86 11.42; F41 12.63 13.96 9.80; O42 11.13 12.13 11.24; H43 13.96 12.58 12.90"}, {"state": "YF₃", "formula": "YF₃", "bonded_neighbours_Å": {"Y1": "F2 1.99, F4 1.99, F3 1.99"}, "bader_charges_e": {"Y1": 2.32, "F4": -0.77}}]}, "notes_on_the_results": {"doubts": ["In the surface with 3 hfac on its Y atom and 3 F fewer the ligands come within 2.8 Å of their periodic images, so its energy is that of a crowded layer."]}, "run_times": ["r²SCAN+rVV10 relaxation in our DFT code, with the learned potential PET-MAD choosing the steps, 16 runs (140 to 183 atoms): 48 to 336 s each on 16 vCPUs (AMD EPYC, Intel Xeon, Intel Xeon 6975P-C).", "r²SCAN+rVV10 single point in our DFT code, with a search for lower electronic states, 16 runs (140 to 183 atoms): 97 to 616 s each on 16 vCPUs (AMD EPYC, AMD EPYC 9755, Intel Xeon).", "search for low forms with the learned potential PET-MAD and D3(BJ), 9 runs (140 to 183 atoms): 2,504 to 8,035 s each on 16 vCPUs (AMD EPYC, Intel Xeon).", "search for low forms with the learned potential PET-MAD and D3(BJ) (144 atoms): 2,673 s on 32 vCPUs (AMD EPYC).", "rev-vdW-DF2 single point in our DFT code, with a search for lower electronic states, 5 runs (140 to 183 atoms): 47 to 179 s each on 16 vCPUs (AMD EPYC, AMD EPYC 9755).", "RPBE single point in our DFT code, with a search for lower electronic states, 5 runs (140 to 183 atoms): 35 to 196 s each on 16 vCPUs (AMD EPYC, AMD EPYC 9755, Intel Xeon).", "HSE06-D3(BJ) single point in our DFT code, with a search for lower electronic states, 3 runs (140 to 170 atoms): 19 to 22 s each on one H200.", "ωB97M-V single point in our DFT code, with a search for lower electronic states, 3 runs (140 to 170 atoms): 54 to 73 s each on one H200.", "HSE06-D3(BJ) single point in our DFT code, with a search for lower electronic states, 2 runs (140 to 183 atoms): 21 to 27 s each on one H100.", "ωB97M-V single point in our DFT code, with a search for lower electronic states, 2 runs (140 to 183 atoms): 56 to 71 s each on one H100.", "search for a molecule's low forms with the learned potential OrbMol-v2, 4 runs (2 to 43 atoms): 13 to 471 s each on 8 vCPUs (AMD EPYC, Intel Xeon).", "r²SCAN+rVV10 relaxation of a molecule in our DFT code, with the learned potential OrbMol-v2 choosing the steps, 4 runs (2 to 43 atoms): 12 to 99 s each on 16 vCPUs (AMD EPYC, Intel Xeon).", "r²SCAN+rVV10 single point of a molecule in our DFT code, with a search for lower electronic states, 2 runs (15 to 43 atoms): 29 to 141 s each on 16 vCPUs (AMD EPYC).", "rev-vdW-DF2 single point of a molecule in our DFT code, with a search for lower electronic states, 2 runs (15 to 43 atoms): 20 to 117 s each on 16 vCPUs (AMD EPYC, Intel Xeon).", "RPBE single point of a molecule in our DFT code, with a search for lower electronic states, 2 runs (15 to 43 atoms): 13 to 71 s each on 16 vCPUs (AMD EPYC, Intel Xeon).", "HSE06-D3(BJ) single point of a molecule in our DFT code, with a search for lower electronic states, 2 runs (15 to 43 atoms): 13 to 19 s each on one H200.", "ωB97M-V single point of a molecule in our DFT code, with a search for lower electronic states, 2 runs (15 to 43 atoms): 22 to 40 s each on one H200.", "r²SCAN+rVV10 single point of a molecule in our DFT code, with a search for lower electronic states, 2 runs (2 to 4 atoms): 32 to 41 s each on 8 vCPUs (AMD EPYC).", "rev-vdW-DF2 single point of a molecule in our DFT code, with a search for lower electronic states, 2 runs (2 to 4 atoms): 18 to 20 s each on 8 vCPUs (AMD EPYC).", "RPBE single point of a molecule in our DFT code, with a search for lower electronic states, 2 runs (2 to 4 atoms): 9 to 12 s each on 8 vCPUs (AMD EPYC).", "HSE06-D3(BJ) single point of a molecule in our DFT code, with a search for lower electronic states, 2 runs (2 to 4 atoms): 19 to 25 s each on 8 vCPUs (AMD EPYC).", "ωB97M-V single point of a molecule in our DFT code, with a search for lower electronic states, 2 runs (2 to 4 atoms): 66 to 103 s each on 8 vCPUs (AMD EPYC).", "r²SCAN+rVV10 single point of the bulk crystal in our DFT code, with a search for lower electronic states (16 atoms): 11 s on 16 vCPUs (AMD EPYC).", "rev-vdW-DF2 single point of the bulk crystal in our DFT code, with a search for lower electronic states (16 atoms): 7 s on 16 vCPUs (AMD EPYC).", "RPBE single point of the bulk crystal in our DFT code, with a search for lower electronic states (16 atoms): 6 s on 16 vCPUs (AMD EPYC).", "HSE06-D3(BJ) single point of the bulk crystal in our DFT code, with a search for lower electronic states (16 atoms): 19 s on one H100.", "ωB97M-V single point of the bulk crystal in our DFT code, with a search for lower electronic states (16 atoms): 21 s on one H100."]}